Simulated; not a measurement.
{"material": "amorphous Ni₄₈Mo₂₂Si₂₁P₉", "family": "amorphous metals", "design": {"base": "Ni", "second": "Si", "second_percent": 21, "third": "Mo", "third_percent": 22, "fourth": "P", "fourth_percent": 9}, "nominal_atomic_percent": {"Mo": 22.0, "Ni": 48.0, "P": 9.0, "Si": 21.0}, "method": "The learned potential PET-MAD-S 1.6 cooled 6 melts of about 100 atoms (starting temperature 1900 to 2300 K) at 21 to 25 K/ps, with its pressure corrected to DFT's, to 45% of their starting temperature, and then to 300 K in a few ps. r²SCAN then relaxed each glass's atoms and volume at 0 K. So fast a quench leaves more disorder than a real glass has, and the composition may really crystallise or unmix. VASP then calculated the cells in r²SCAN at one k-point, without spin. A cell counts as relaxed if no force is over 0.15 eV/Å. For the moduli, our DFT code relaxed the atoms of each cell further, to a tolerance of 0.01 eV/Å, in r²SCAN at one k-point, at VASP's volume and with spin treated as in VASP. In the cells that gave moduli, no atom moved by more than 0.07 Å. Our DFT code then relaxed the atoms again under each of six strains, at ±1%. A cell gives no moduli if an atom then moves by over 0.15 Å. The cells that stay elastic may be stiffer than the others. One k-point is coarse for a metal, so a finer mesh could move the moduli either way. The moduli are Voigt's averages, an upper bound. Neighbours are counted within the mean of their solid-angle shells (but within 0.4 Å of the sum of their covalent radii for a pair of B or P with B, Si, P or Ge), and their means are over the atoms. The mean bond length averages each kind of bond's median. The formation energy is from the elements' crystals and molecules, whose runs had their own cutoff and k-meshes, with no correction.", "check_against_measurements": {"summary": "Against measurements on amorphous metals, this method's mean error, and its root-mean-square error in a change, were: density 3% high and 9% (31 cases); Young's modulus 9% low and 17% (58 cases, and 2 with no value). Over amorphous materials of all sorts, they were 1% high and 2% for 50 bond lengths, and 1% high and 13% for 53 coordination numbers. No formation energy or thermal conductivity was compared. Magnetisations were compared almost only for alloys rich in Fe, Co and Ni. The spins start parallel, so a dilute alloy can keep a moment here and really be no ferromagnet, as Co₄₅Y₅₅ did, with 0.12 T. Moduli for which DFT relaxed the atoms under strain, as here, weren't compared with measurements. In those that were, a learned potential proposed how the atoms shift, which relaxes them less fully, and so gives stiffer values. So this record's method is probably further below measured moduli, on average, than that comparison shows.", "properties": {"density": {"bar": "missed, with an error in a change of 9%, against a bar of 5.5% and 80% for predicting no change", "least_change_taken_as_resolved": "10%"}, "Young's modulus": {"bar": "unchecked", "least_change_taken_as_resolved": "22%"}}}, "caution": "Some of these results are doubtful; see the notes after them.", "density_g_per_cm3": {"mean": 7.894, "standard_error": 0.027, "cells": 6}, "youngs_modulus_gpa": {"mean": 153.299, "standard_error": 2.332, "cells": 4}, "mean_coordination": {"mean": 11.723, "standard_error": 0.076, "cells": 6}, "mean_bond_length_angstrom": {"mean": 2.569, "standard_error": 0.006, "cells": 6}, "formation_energy_ev_per_atom": {"mean": -0.307, "standard_error": 0.003, "cells": 6}, "reuss_lower_bound_on_youngs_modulus_gpa": 145.987, "neighbours": {"Mo": {"Mo": {"number": 3.712, "median_distance_angstrom": 2.859}, "Ni": {"number": 5.803, "median_distance_angstrom": 2.759}, "P": {"number": 1.561, "median_distance_angstrom": 2.506}, "Si": {"number": 2.598, "median_distance_angstrom": 2.648}}, "Ni": {"Mo": {"number": 2.66, "median_distance_angstrom": 2.759}, "Ni": {"number": 5.444, "median_distance_angstrom": 2.589}, "P": {"number": 0.917, "median_distance_angstrom": 2.26}, "Si": {"number": 2.927, "median_distance_angstrom": 2.357}}, "P": {"Mo": {"number": 3.815, "median_distance_angstrom": 2.506}, "Ni": {"number": 4.889, "median_distance_angstrom": 2.26}, "Si": {"number": 0.037, "median_distance_angstrom": 2.524}}, "Si": {"Mo": {"number": 2.722, "median_distance_angstrom": 2.648}, "Ni": {"number": 6.69, "median_distance_angstrom": 2.357}, "Si": {"number": 1.016, "median_distance_angstrom": 2.814}}}, "notes_on_the_results": {"remarks": ["Cell 2 gave no elastic constants. An atom moved by over 0.15 Å under a strain of 1%, which doesn't count as elastic.", "Cell 4 gave no elastic constants. An atom moved by over 0.15 Å under a strain of 1%, which doesn't count as elastic.", "For Si–Si, over half of the pairs counted lie more than 0.4 Å beyond the sum of their covalent radii, so the figures may take in near contacts as well as bonds."]}, "run_times": ["tight r²SCAN relaxation in our DFT code, 6 runs (98 to 102 atoms): 27 to 55 s each on 16 vCPUs (AMD EPYC, Intel Xeon).", "r²SCAN relaxations in our DFT code at a strain of each sign, 28 runs (98 to 102 atoms): 40 to 113 s each on 16 vCPUs (AMD EPYC, Intel Xeon)."]}